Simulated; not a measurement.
{"fragment": "AlH3F", "formula": "AlH3F", "face": "W(110)", "about": "Part of a network of reactions for the thermal atomic layer deposition of W on itself. The slab was cut from the crystal at rev-vdW-DF2's lattice (a = 3.172 Å), and is 6.7 Å thick, with its lowest 50% of atoms held. In rev-vdW-DF2's tests of this slab with Cl, CO and an adatom, a finer k-mesh than the energies' moved an energy of adsorption by up to 0.04 eV (2.1%), a wider cell (where the site was the same) by 0.010 eV (0.5%), and more held layers by 0.02 eV (0.8%), where the percentages are of those energies' mean size.", "method": "Plane-wave PAW DFT. rev-vdW-DF2 made the structures and vibrations, from starts that learned potentials proposed, and r²SCAN+rVV10, optB88-vdW and RPBE are single points on those structures. optB88-vdW is close kin to rev-vdW-DF2, so their agreement shows little, and RPBE has no dispersion, so it binds large fragments too weakly. A star marks what is adsorbed. Each fragment is alone in its cell on a clean face, where a film that grows is crowded and rough. Energies are electronic, with no zero-point energy unless they say so. The slab is W64, with its lowest 32 atoms held, in a cell of 1.14 nm² by 22.5 Å, with a dipole correction. Its k-mesh is 3×3 for structures and 3×3 for energies, which are extrapolated from a Gaussian smearing of 0.2 eV. Each energy had a search for lower electronic states. rev-vdW-DF2's also tested for a magnet, and the other methods have spin only where it found one. Free molecules and solids were relaxed in rev-vdW-DF2 too, in cells and meshes of their own, and each method has one cutoff for them and the slab. Atoms count as bonded within 1.22 times the sum of their covalent radii plus 0.1 Å, and hollows of different stacking aren't told apart. Wavenumbers are with the slab held still, so by the reduced mass the stretch of a bond to one of its atoms is too low, by up to about half where that atom is much the lighter.", "search": "The learned potential PET-MAD relaxed 40 starts, which were made by docking it at random sites. It then tried 16 changes to the lowest. Another learned potential relaxed 96 more starts. DFT relaxed 2 of the proposed structures.", "known_errors": ["Against 9 binding energies of H, O and small molecules on Ru, Rh and Ir, derived from measurements, the mean absolute error was 0.33 eV (29% of the mean size) in rev-vdW-DF2, 0.49 (43%) in r²SCAN+rVV10, 0.33 (29%) in optB88-vdW and 0.29 (25%) in RPBE. In rev-vdW-DF2, all of them were too strong. RPBE's error is mostly that of NH₃ and two alkanes, which it binds too weakly or not at all. In rev-vdW-DF2, 7 differences between them of over 0.2 eV (0.61 on average) were 25% off, and 100% had the right sign. So rev-vdW-DF2 missed our pass mark (0.2 eV and 25%, with differences under 50% off and 85% right in sign). Trends between faces are barely tested. No measured case had a halogen, a precursor or a large ligand, or was on Mo or a compound.", "In all 26 whole reactions that were checked against tabulated enthalpies (of metal halides, carbonyls and RuO₄), all four methods put the way from the gaseous precursor to the film too far uphill, by a mean 1.6 to 1.9 eV a molecule (47% to 57% of the mean size). Their spread doesn't show this error, and how it's shared among the steps is unknown.", "A random 75 early fragments were searched again, about three times as hard and from another seed. In rev-vdW-DF2 that found a state over 0.1 eV lower (3% of a mean formation energy) in 6 of them, by at most 0.8 eV. The larger ones among them had had about 50 to 65 starts on PET-MAD, where later ones have 112."], "first_starts_that_became_something_else_on_PET-MAD": {"AlHF* + 2 H*": 11, "AlH2F* + H*": 10, "AlF* + 3 H*": 7, "AlH* + F* + 2 H*": 2}, "formation_energy_eV": {"reaction": "Al(solid) + HF(g) + H2(g) → AlH3F*", "rev-vdW-DF2": -4.26, "r²SCAN+rVV10": -4.74, "optB88-vdW": -4.36, "RPBE": -3.69, "range": "1.05 eV, 25% of their mean size (0.48 eV without RPBE)", "signs": "agree"}, "in_rev-vdW-DF2": {"bonded": "Al to 3 W; H to 1 W (×3)", "bonds_to_the_slab_Å": {"Al1–W(s)": [2.71, 2.71, 2.71], "H3–W(s)": [1.82], "H4–W(s)": [1.81], "H5–W(s)": [1.81]}, "own_bonds_Å": {"Al1–F2": 1.66, "Al1–H3": 1.85, "Al1–H4": 1.81, "Al1–H5": 1.81}, "bader_charge_e": -0.45, "bader_charges_e": {"Al1": 2.17, "F2": -0.86, "H3": -0.57, "H4": -0.59, "H5": -0.59}, "work_function_eV": {"clean": 5.02, "with_it": 5.54}, "d_band_centre_of_the_bonded_atoms_when_clean_eV": 0.0, "largest_move_of_a_slab_atom_Å": 0.08, "wavenumbers_cm-1": "70 102 202 232 233 294 337 486 813 906 1052 1070 1577 1598 1617", "poses_and_their_eV_above_it_on_the_structures_mesh": [["Al to 3 W; H to 1 W (×3)", 0.0], ["Al to 3 W; F to 1 W; H to 1 W (×2)", 0.64]], "structure_Å": "Al1 0.00 0.00 2.16; F2 0.09 -0.06 3.82; H3 -1.49 1.05 1.88; H4 1.47 1.02 1.87; H5 -0.48 -1.72 1.87; W(s) 1.40 0.98 0.06; W(s) -0.46 -1.65 0.06; W(s) -1.41 1.00 0.07"}, "run_times": ["a search for a fragment's poses with the learned potential PET-MAD (69 atoms): 139 s on 16 vCPUs (AMD EPYC).", "relaxations with a learned potential, and not DFT (69 atoms): 17 s on one shared H100.", "rev-vdW-DF2 relaxation of a slab, 3 runs (64 to 69 atoms): 78 to 206 s each on 16 vCPUs (AMD EPYC, Intel Xeon).", "rev-vdW-DF2 single point on a slab, with a search for lower electronic states, 3 runs (64 to 69 atoms): 35 to 337 s each on 16 vCPUs (AMD EPYC).", "r²SCAN+rVV10 single point on a slab, with a search for lower electronic states, 2 runs (64 to 69 atoms): 196 to 382 s each on 16 vCPUs (Intel Xeon).", "optB88-vdW single point on a slab, with a search for lower electronic states, 2 runs (64 to 69 atoms): 75 to 95 s each on 16 vCPUs (AMD EPYC, Intel Xeon).", "RPBE single point on a slab, with a search for lower electronic states, 2 runs (64 to 69 atoms): 36 to 37 s each on 16 vCPUs (AMD EPYC).", "rev-vdW-DF2 force constants of an adsorbate by finite differences in the DFT code (69 atoms): 821 s on 16 vCPUs (AMD EPYC)."]}